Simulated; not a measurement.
{"formula": "Li3Mg2SbO6", "space_group": "C2/m", "property": "band gap", "method": {"name": "HSE06, without phonons or spin–orbit coupling, but for the values that name the coupling", "program": "dft", "known_error": "In our tests on crystals other than halides to which it gave 4 to 6 eV, HSE06 missed 14 measured band gaps by 0.4 eV on average, nearly always too narrow, and 28 edges of absorption by as much, either way."}, "notes": ["The change that spin–orbit coupling makes to the gap is from HSE06 made self-consistent with it.", "Coordinates of k are in the reciprocal axes of the conventional cell."], "caution": "The crystal's structure or ground state is in some doubt; see the notes after the results.", "values": {"band_gap_eV": 5.7, "gap_type": "indirect", "valence_top_at": "zone-boundary point k = (0, 1, 0)", "conduction_bottom_at": "Γ", "least_direct_gap_eV": 5.83, "least_direct_gap_at": "Γ", "band_gap_with_spin_orbit_eV": 5.7, "least_direct_gap_with_spin_orbit_eV": 5.83}, "structure": {"cell": {"a": 5.198, "b": 8.989, "c": 5.164, "beta": 109.77}, "sites": [["Li", "2a", 0, 0, 0], ["Li", "4g", 0, 0.3321, 0], ["Mg", "4h", 0, 0.1666, 0.5], ["Sb", "2d", 0, 0.5, 0.5], ["O", "4i", 0.2575, 0, 0.7265], ["O", "8j", 0.236, 0.3405, 0.7302]], "relaxed_in": "r²SCAN", "starting_structure": "a calculated one, made by putting other elements into a structure from the Materials Project or the Crystallography Open Database and relaxing it with the learned potential PET-OMat"}, "ground_state": {"method": "r²SCAN", "program": "dft", "energy_above_hull_meV_per_atom": 9, "band_gap_eV": 4.67, "band_gap_with_spin_orbit_eV": 4.67, "magnetic_order": "none"}, "notes_on_the_results": {"notes": ["The remaining notes are on the crystal's structure and ground state.", "The crystal lies 9 meV per atom above another structure of this formula, one from our own calculations in space group C2."]}, "run_times": {"this_property": ["HSE06 single point with band energies, 2 runs (12 atoms): 12 s (60 k-points, bands at 5 k-points) and 17 s (36 k-points, bands at 1 k-point) on 16 vCPUs.", "HSE06+SOC single point with band energies (12 atoms, 36 k-points, bands at 1 k-point): 40 s on 16 vCPUs (AMD EPYC).", "Together these used 18 vCPU-minutes."]}}